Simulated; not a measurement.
{"formula": "LuOBr", "space_group": "P4/nmm", "property": "phonon spectrum", "method": {"name": "harmonic phonons by finite displacements in r²SCAN+rVV10", "program": "The DFT code for the forces and phonopy 4.13 for the interpolation, with our own scripts for the force constants and sums", "known_error": "In our tests of r²SCAN on insulators without moments, the highest optical frequency at Γ, without any longitudinal shift, was typically 1.3% from the measured one (91 crystals) and the entropy at 298 K 1.2% (62), with nine in ten within about 6 and 4%, but one soft polar mode was 30% too low."}, "notes": ["The force constants are from frozen waves at 12 distinct wavevectors, on a superlattice that is at least 14 Å across.", "The LO–TO splitting is from Born charges and ε∞ found by perturbation theory with r²SCAN.", "The optical frequencies at Γ are without the shift of the longitudinal modes.", "The sums over the modes are given whether or not the crystal survives to each temperature, and leave out anharmonicity and thermal expansion.", "An instability between the calculated wavevectors could be missed, as could a weak one to a uniform strain.", "The Debye temperature is that of a Debye spectrum with the same mean frequency, and can lie far from the usual one, which rests on the sound waves.", "The dispersion's lines are in the reciprocal axes of the conventional cell, and run from Γ up to the wave that doubles the primitive cell. A point with * is interpolated, which is least sure for the lowest branches, and can make a real mode imaginary. At ζ = 0 the longitudinal modes have their shift for that direction.", "The remaining notes are on the crystal's structure and ground state.", "A real form can lie above another if it is made at high pressure or temperature. DFT can also misrank two forms, as r²SCAN puts rutile above anatase, and hcp Co above bcc.", "The gap in r²SCAN+rVV10 is typically 20 to 30% too narrow, by our tests."], "structure": {"origin_choice": 2, "cell": {"a": 3.743, "c": 8.298}, "sites": [["Lu", "2c", 0.25, 0.25, 0.1334], ["O", "2a", 0.75, 0.25, 0], ["Br", "2c", 0.25, 0.25, 0.67]], "relaxed_in": "r²SCAN+rVV10", "starting_structure": "a measured one from the Crystallography Open Database"}, "values": {"has_imaginary_modes": false, "highest_frequency_cm-1": 653, "optical_frequencies_at_gamma_cm-1": [65, 65, 72, 72, 115, 115, 129, 132, 191, 397, 397, 403, 543, 585, 585], "highest_longitudinal_frequency_at_gamma_cm-1": 599, "frequencies_at_zone_boundary_cm-1": {"Z": [20, 20, 27, 57, 57, 76, 76, 115, 115, 117, 156, 191, 397, 397, 403, 585, 585, 599], "X": [53, 53, 92, 92, 99, 99, 115, 115, 124, 124, 189, 189, 427, 427, 508, 508, 567, 567], "R": [53, 53, 87, 87, 99, 99, 110, 110, 128, 128, 190, 190, 426, 426, 508, 508, 567, 567], "M": [90, 90, 116, 116, 117, 117, 120, 120, 128, 128, 194, 194, 363, 363, 384, 384, 653, 653], "A": [98, 98, 108, 108, 118, 118, 124, 124, 128, 128, 194, 194, 363, 363, 384, 384, 652, 652]}, "dispersion_cm-1": {"(ζ, 0, 0)": {"ζ = 0": [0, 0, 0, 65, 72, 72, 101, 115, 115, 129, 132, 191, 397, 403, 521, 543, 585, 585], "ζ = 1/8*": [18, 28, 49, 67, 70, 82, 102, 114, 122, 133, 137, 186, 402, 407, 525, 527, 580, 588], "ζ = 1/4": [43, 44, 66, 75, 88, 101, 103, 111, 121, 140, 160, 177, 403, 434, 490, 539, 565, 589], "ζ = 3/8*": [49, 59, 69, 88, 100, 106, 110, 112, 120, 134, 181, 182, 410, 455, 470, 540, 552, 580], "ζ = 1/2": [53, 53, 92, 92, 99, 99, 115, 115, 124, 124, 189, 189, 427, 427, 508, 508, 567, 567]}, "(ζ, ζ, 0)": {"ζ = 0": [0, 0, 0, 65, 72, 72, 101, 115, 115, 129, 132, 191, 397, 403, 521, 543, 585, 585], "ζ = 1/8*": [26, 42, 61, 68, 80, 82, 105, 117, 129, 136, 138, 182, 390, 403, 512, 548, 563, 600], "ζ = 1/4": [58, 74, 86, 92, 95, 100, 109, 118, 139, 141, 159, 182, 372, 402, 456, 499, 597, 622], "ζ = 3/8*": [82, 87, 109, 110, 111, 113, 113, 118, 132, 133, 185, 192, 364, 392, 406, 411, 637, 644], "ζ = 1/2": [90, 90, 116, 116, 117, 117, 120, 120, 128, 128, 194, 194, 363, 363, 384, 384, 653, 653]}, "(0, 0, ζ)": {"ζ = 0": [0, 0, 0, 65, 65, 72, 72, 115, 115, 129, 149, 191, 397, 397, 403, 585, 585, 599], "ζ = 1/8*": [7, 7, 10, 63, 63, 73, 73, 115, 115, 127, 151, 191, 397, 397, 403, 585, 585, 599], "ζ = 1/4*": [13, 13, 19, 61, 61, 75, 75, 115, 115, 123, 153, 191, 397, 397, 403, 585, 585, 599], "ζ = 3/8*": [18, 18, 25, 58, 58, 76, 76, 115, 115, 119, 156, 191, 397, 397, 403, 585, 585, 599], "ζ = 1/2": [20, 20, 27, 57, 57, 76, 76, 115, 115, 117, 156, 191, 397, 397, 403, 585, 585, 599]}}, "density_of_states": {"bin_width_cm-1": 40, "percent_of_modes": [2, 12, 29, 14, 10, 0, 0, 0, 0, 5, 9, 4, 3, 3, 5, 4, 1]}, "mean_frequency_cm-1": 238, "mean_frequency_by_element_cm-1": {"Lu": 132, "O": 482, "Br": 101}, "debye_temperature_of_the_mean_frequency_K": 457, "widest_gap_cm-1": 169, "branch_groups": [{"branches": 12, "range_cm-1": [0, 194], "kinetic_energy_percent": {"Br": 50, "Lu": 49}}, {"branches": 6, "range_cm-1": [363, 653], "kinetic_energy_percent": {"O": 97}}], "zero_point_energy_meV_per_atom": 44.3, "vibrational_free_energy_meV_per_atom": {"50 K": 44, "100 K": 39, "200 K": 21, "298 K": -7, "600 K": -133, "1000 K": -357}, "vibrational_entropy_J_per_K_mol_atoms": {"50 K": 4.3, "100 K": 11.9, "200 K": 23.3, "298 K": 31.4, "600 K": 47.4, "1000 K": 59.8}, "isochoric_heat_capacity_J_per_K_mol_atoms": {"50 K": 8.0, "100 K": 13.8, "200 K": 19.0, "298 K": 21.5, "600 K": 23.9, "1000 K": 24.6}, "isochoric_specific_heat_at_298_K_J_per_g_K": 0.238, "mean_on_site_force_constant_N_per_m": {"Lu": 231, "O": 230, "Br": 53}, "rms_displacement_along_one_axis_at_298_K_Å": {"Lu": 0.08, "O": 0.084, "Br": 0.116}, "rms_displacement_along_one_axis_at_0_K_Å": {"Lu": 0.031, "O": 0.051, "Br": 0.048}, "rms_displacement_by_axis_at_298_K_Å": {"Lu": {"c": 0.095, "perpendicular to c": 0.071}, "O": {"c": 0.105, "perpendicular to c": 0.071}, "Br": {"c": 0.103, "perpendicular to c": 0.121}}}, "ground_state": {"method": "r²SCAN+rVV10", "program": "dft", "energy_above_hull_meV_per_atom": 13, "magnetic_order": "none"}, "notes_on_the_results": {"notes": ["The zone's boundary is listed only where a wave doubles the cell. The softest mode there has 78% of its kinetic energy on Lu and 16% on Br, and moves the atoms mostly perpendicular to c.", "The remaining notes are on the crystal's structure and ground state.", "The crystal lies 13 meV per atom above another structure of this formula, one from Alexandria in space group R-3m."]}, "run_times": {"this_property": ["r²SCAN+rVV10 single point, 20 runs: from 8 s (6 atoms, 128 k-points) to 29 s (12 atoms, 64 k-points) on 4 vCPUs (AMD EPYC), summing to 7.2 min.", "r²SCAN+rVV10 single point, 18 runs (24 atoms, 32 k-points): 14 to 20 s each on 16 vCPUs (AMD EPYC), summing to 5.0 min.", "r²SCAN DFPT permittivity and Born charges with their ground state (6 atoms, 72 k-points, further k-points of its own for the field's response): 22 s on 4 vCPUs (AMD EPYC).", "phonopy, phonon spectrum and thermal properties from given force constants (6 atoms): 2 s on 4 vCPUs (AMD EPYC).", "phonopy, phonon density of states from given force constants (6 atoms): 2 s on 4 vCPUs (AMD EPYC).", "phonopy, phonon dispersion from given force constants (6 atoms): 2 s on 4 vCPUs (AMD EPYC).", "Together these used 1.8 vCPU-hours."]}}